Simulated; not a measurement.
{"formula": "TlFeO3", "space_group": "Pnma", "property": "orbital make-up of the electronic states", "method": {"name": "r²SCAN+U (U = 2.5 eV on Fe), with Löwdin's projections of the states", "program": "our DFT code", "known_error": "In our tests on eleven compounds of Cr to Ni, VASP's U, which acts on other orbitals than our DFT code's, gave the d states 1 to 9 points more of the valence edge, in one made the lowest empty state another band's, and moved the d states' centre up by up to 0.4 eV and the anion's p down by up to 0.6 in the five where those were compared, while another choice of orbitals often changes a share by 10 to 60% of itself."}, "notes": ["Our DFT code projects the states on free atoms' orbitals, made orthogonal by Löwdin's method, and our own script averages over energy, so counts and shares are approximate.", "A shell's centre is the mean energy of the middle 80% of its filled states, over all its element's atoms, and its marks are the means around their 10% and 90% points. Its count includes its share of the bonds, so a formally empty shell has one too.", "What a shell has below the lowest energy that is counted, as in the 2s bands of N, O and F, is left out, so its count can be short.", "Energies are from the valence-band top, and states are counted down to −12 eV, or −17 for Tl 6s. A shell may have gaps between its marks, so its centre is a mean and needn't be a level. Weight in a distant band can pull a mark far out, and the centre too.", "The U lowers the filled states of the shell that it acts on and raises the empty ones, so these figures depend on its size.", "The shares of the highest filled and the lowest empty state are means over any states that are degenerate with them. Those within 0.3 eV can differ, since a flatter band nearby can outweigh that state.", "The rest of the states lies in shells that aren't named, such as most elements' outer s, or in no orbital, as between the atoms. Most metals' empty p shells aren't projected on, so their neighbours' counts and shares take in part of that weight.", "These states are calculated without spin–orbit coupling, which would split Tl 6p.", "The remaining notes are on the crystal's structure and ground state.", "In our tests on oxides, the gap in r²SCAN with a U missed measured ones by 0.5 eV on average, and was about as often too wide as too narrow.", "r²SCAN+U can choose the wrong magnetic order, or give one to a crystal that really has none."], "values": {"filled_shells": {"Tl 6s": {"electrons_per_atom": 0.8, "centre_eV": -5.56, "lower_mark_eV": -7.0, "upper_mark_eV": -3.7}, "Tl 6p": {"electrons_per_atom": 0.7, "centre_eV": -3.35, "lower_mark_eV": -6.1, "upper_mark_eV": -1.6}, "Fe 3d": {"electrons_per_atom": 5.6, "centre_eV": -5.65, "lower_mark_eV": -6.8, "upper_mark_eV": -1.7}, "O 2p": {"electrons_per_atom": 5.0, "centre_eV": -2.61, "lower_mark_eV": -5.9, "upper_mark_eV": -0.7}}, "shares_within_0.3_eV_of_the_valence_band_top_percent": {"O 2p": 79, "Fe 3d": 16, "Tl 6p": 1, "the rest": 4}, "shares_within_0.3_eV_of_the_conduction_band_bottom_percent": {"O 2p": 39, "Tl 6s": 32, "Tl 6p": 3, "Fe 3d": 1, "the rest": 25}, "shares_of_the_highest_filled_state_percent": {"O 2p": 81, "Fe 3d": 15, "Tl 6s": 1, "the rest": 3}, "shares_of_the_lowest_empty_state_percent": {"O 2p": 36, "Tl 6s": 32, "Fe 3d": 1, "the rest": 30}}, "structure": {"cell": {"a": 5.479, "b": 7.826, "c": 5.338}, "sites": [["Tl", "4c", 0.0504, 0.25, 0.4832], ["Fe", "4a", 0, 0, 0], ["O", "4c", 0.4467, 0.25, 0.6125], ["O", "8d", 0.1986, 0.5608, 0.6955]], "relaxed_in": "r²SCAN+U (U = 2.5 eV on Fe)", "starting_structure": "a measured one from the Crystallography Open Database"}, "ground_state": {"method": "r²SCAN+U", "program": "our DFT code", "energy_above_hull_meV_per_atom": 30, "magnetic_order": "antiferromagnetic"}, "run_times": {"this_property": ["Our DFT code, r²SCAN+U single point with density of states (20 atoms, 144 k-points, 770-point k-mesh for the density of states, spin-polarised): 87 s on 16 vCPUs (AMD EPYC)."]}}